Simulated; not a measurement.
{"fragment": "SiH3SiHSiH3", "formula": "Si3H7", "covered_by": "Si*, 3 in the cell, or 2.6 a nm²", "face": "NiSi(111)", "about": "Part of a network of reactions for the thermal atomic layer deposition of NiSi on itself. The slab was cut from the crystal at rev-vdW-DF2's lattice (a = 5.156, b = 3.364, c = 5.600 Å), and is 8.2 Å thick, with its lowest 57% of atoms held and Ni and Si outermost. In rev-vdW-DF2 it had the lowest surface energy, by only 1 to 3%, of 39 endings of 9 low-index faces that aren't polar, each in its smallest cell, at chemical potentials midway between those of the film's equilibria with its two neighbouring solids. In rev-vdW-DF2's tests of this slab with Cl, CO and an adatom, a finer k-mesh than the energies' moved an energy of adsorption by up to 0.01 eV (0.8%), a wider cell (where the site was the same) by 0.009 eV (0.7%), and more held layers by 0.03 eV (2.3%), where the percentages are of those energies' mean size.", "method": "Plane-wave PAW DFT in our DFT code. rev-vdW-DF2 made the structures and vibrations, from starts that learned potentials proposed, and r²SCAN+rVV10, optB88-vdW and RPBE are single points on those structures. optB88-vdW is close kin to rev-vdW-DF2, so their agreement shows little. RPBE has no dispersion, so it binds large fragments too weakly, to the slab and to each other. A star marks what is adsorbed. Energies are electronic, with no zero-point energy unless they say so. PET-MAD ran with D3 dispersion. The slab is Ni42Si48, with its lowest 51 atoms held, in a cell of 1.16 nm² by 27.5 Å, with a dipole correction. Its k-mesh is 2×2 shifted for structures and 3×3 shifted for energies, which are extrapolated from a Gaussian smearing of 0.2 eV. Each energy had a search for lower electronic states. rev-vdW-DF2's also tested for a magnet, and the other methods have spin only where it found one. In a bond or a structure the slab's atoms are marked (s) and the layer's (l), and z is from the slab's highest atom under the layer alone. Atoms count as bonded within 1.22 times the sum of their covalent radii plus 0.1 Å, and hollows of different stacking aren't told apart. Wavenumbers are with the slab held still, so by the reduced mass the stretch of a bond to one of its atoms is too low, by up to about half where that atom is much the lighter. The layer is held still too, so the stretch of a heavy atom's bond to one of its light atoms can be several times too low. The layer serves as the surface. Its atoms stay near their places in the lowest arrangement found in which all touch the slab, and none of the slab's moves by over about 1.8 Å. Each energy is taken against that layer alone. Whatever the equation names is added to the whole layer. Whether such a layer would form, or last at a process's temperature, isn't tested here.", "the_layer_alone_in_rev-vdW-DF2": {"copies_by_their_bonds": {"Si to 2 Ni and 3 Si": 3}}, "known_errors": ["Against 9 binding energies of H, O and small molecules on Ru, Rh and Ir, derived from measurements, the mean absolute error was 0.33 eV (29% of the mean size) in rev-vdW-DF2, 0.49 (43%) in r²SCAN+rVV10, 0.33 (29%) in optB88-vdW and 0.29 (25%) in RPBE. In rev-vdW-DF2, all of them were too strong. RPBE's error is mostly that of NH₃ and two alkanes, which it binds too weakly or not at all. In rev-vdW-DF2, 7 differences between them of over 0.2 eV (0.61 on average) were 25% off, and 100% had the right sign. So rev-vdW-DF2 missed our pass mark (0.2 eV and 25%, with differences under 50% off and 85% right in sign). Trends between faces are barely tested. No measured case had a halogen, a precursor or a large ligand, or was on Mo or a compound.", "That check is of clean faces. Among spectators only two values were checked, water's binding among O on Ru and CO's barrier to burning among O on Rh (with 0.44 of a layer, against the measured 0.5), and the mean absolute error was 0.18 eV (20% of the mean size) in rev-vdW-DF2, 0.33 (37%) in r²SCAN+rVV10, 0.18 (21%) in optB88-vdW and 0.27 (30%) in RPBE. These are too few for a pass.", "A lower arrangement may exist. A fragment that is no step's reactant has seldom had such a start.", "Of 161 random states and tops on covered faces, a search twice as long from another seed found one lower by over 0.1 eV for 29 (18%), by 1.12 eV at most, and only a higher one for 25. It found one for 1 of the 2 that had none.", "In 14 random cases with no spin in the narrower cells, VASP's r²SCAN+rVV10 gave the saddles' heights over their two ends within 0.008 eV of this program's on average (1.0% of their mean size), and 0.04 eV at worst."], "search": "The learned potential PET-MAD relaxed 112 starts, and then 64 changes to the lowest. Another learned potential relaxed the lowest again, with more starts. DFT relaxed 5 of the proposed structures.", "reaction": "3 SiH4(g) → SiH3SiHSiH3* + 2.5 H2(g)", "its_energy_eV": {"covered": {"rev-vdW-DF2": -0.86, "r²SCAN+rVV10": -0.87, "optB88-vdW": -0.9, "RPBE": -0.01, "range": "0.89 eV, 135% of their mean size (0.04 eV without RPBE)", "signs": "too near zero to tell"}, "clean": {"rev-vdW-DF2": -1.17, "r²SCAN+rVV10": -1.23, "optB88-vdW": -1.2, "RPBE": -0.31}}, "rise_from_the_clean_face_eV": {"rev-vdW-DF2": 0.31, "r²SCAN+rVV10": 0.36, "optB88-vdW": 0.3, "RPBE": 0.3, "range": "0.06 eV, 19% of their mean size (0.06 eV without RPBE)", "signs": "agree"}, "in_rev-vdW-DF2": {"bonded": "Si to 1 Si", "bonded_on_the_clean_face": "Si to 1 Si", "bonds_to_the_slab_Å": {"Si5–Si(l)": [2.37]}, "own_bonds_Å": {"Si1–H2": 1.49, "Si1–H3": 1.5, "Si1–H4": 1.49, "Si1–Si5": 2.35, "Si5–H6": 1.5, "Si5–Si7": 2.36, "Si7–H8": 1.5, "Si7–H9": 1.5, "Si7–H10": 1.49}, "bader_charge_e": 0.08, "bader_charges_e": {"Si1": 1.97, "Si5": 0.64, "Si7": 1.97}, "work_function_eV": {"the_layer_alone": 4.85, "with_it": 4.72}, "wavenumbers_cm-1": "35 45 49 96 104 116 134 143 231 392 413 415 482 484 534 642 661 822 846 895 903 907 910 2093 2129 2134 2144 2147 2154 2155", "structure_Å": "Si1 0.00 0.00 3.33; H2 0.62 1.18 2.66; H3 0.11 0.18 4.81; H4 -1.45 -0.07 2.96; Si5 1.18 -1.96 2.78; H6 0.64 -3.08 3.63; Si7 3.43 -1.64 3.40; H8 4.33 -2.65 2.78; H9 3.51 -1.75 4.89; H10 3.88 -0.27 3.00; Si(l) 0.99 -2.84 0.59"}, "run_times": ["a search for a fragment's layers with the learned potential PET-MAD (111 atoms): 1,681 s on 16 vCPUs (AMD EPYC).", "anneals by molecular dynamics, and relaxations with a learned potential, and not DFT (93 atoms): 109 s on one shared H100.", "relaxations with a learned potential, and not DFT, 2 runs (93 to 103 atoms): 1 to 14 s each on one shared H100.", "rev-vdW-DF2 relaxation of a slab in our DFT code, 7 runs (93 to 103 atoms): 56 to 483 s each on 16 vCPUs (AMD EPYC, Intel Xeon).", "rev-vdW-DF2 single point on a slab in our DFT code, with a search for lower electronic states, 4 runs (93 to 103 atoms): 30 to 416 s each on 16 vCPUs (AMD EPYC, Intel Xeon).", "a search for a fragment's poses with the learned potential PET-MAD (103 atoms): 553 s on 16 vCPUs (Intel Xeon).", "r²SCAN+rVV10 single point on a slab in our DFT code, with a search for lower electronic states, 2 runs (93 to 103 atoms): 171 to 434 s each on 16 vCPUs (AMD EPYC, Intel Xeon).", "optB88-vdW single point on a slab in our DFT code, with a search for lower electronic states, 2 runs (93 to 103 atoms): 59 to 145 s each on 16 vCPUs (AMD EPYC, Intel Xeon).", "RPBE single point on a slab in our DFT code, with a search for lower electronic states, 2 runs (93 to 103 atoms): 44 to 174 s each on 16 vCPUs (AMD EPYC, Intel Xeon).", "rev-vdW-DF2 force constants of an adsorbate by finite differences in our DFT code, 2 runs (103 atoms): 430 to 1,284 s each on 16 vCPUs (AMD EPYC, Intel Xeon)."]}